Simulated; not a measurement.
{"material": "PbZrO₃/Sr₀.₅Pb₀.₅HfO₃ on PbZrO₃(001)", "family": "junctions of perovskite oxides", "design": {"substrate": "PbZrO3", "face": "001", "first": "PbZrO3", "second": "Sr0.5Pb0.5HfO3"}, "junction": "PbZrO₃/Sr₀.₅Pb₀.₅HfO₃ on PbZrO₃(001)", "structure": "perovskite", "substrate": "PbZrO₃", "face": "(001)", "method": {"program": "dft", "version": "0.2.0 for most permittivities and relaxations of superlattices", "settings": "PAW at 520 eV. Each layer is relaxed in r²SCAN as a strained bulk crystal. Its band edges are those of a dielectric-dependent hybrid, which is PBE0 with its share of exact exchange set once to the inverse of the layer's electronic permittivity in r²SCAN. r²SCAN adds the shifts from a finer k-mesh and from spin–orbit coupling. The potentials at the atoms of an r²SCAN superlattice line up the two layers, whose middles are held while the interfaces relax, and the barriers are the mean of its two interfaces'."}, "check_against_measurements": {"summary": "The barrier for holes was compared with five measured junctions (Schafranek et al., 2011; Treske et al., 2015; Baniecki et al., 2017; Kim et al., 2019; Hoffmann et al., 2026), which are too few for a verdict. Two of the five are photoemission values that their authors think 0.3 and 0.4 eV too small, and two more junctions were left out since laboratories disagree. Its mean error was 0.58 eV in a value, more than the measured values' mean size of 0.34 eV, and 0.43 eV in a change between two junctions, which beats predicting no change (0.73 eV) only through one of the five. Two barriers calculated as 1.1 eV were measured as 0.16 and 0.30 eV, and one calculated as −0.54 eV as 0.15 eV. HSE06, which hadn't been chosen beforehand, did better on the same five, with 0.37 eV in a value and 0.16 eV in a change. The barrier for electrons did worse than predicting no change, with a mean error of 1.2 eV on six junctions, whose values were derived from valence offsets and gaps, or from tunnelling fits that their authors call underestimates (Kim et al., 2017 and 2019; Cho et al., 2021). Alloys and the gaps are unchecked.", "properties": {"barrier for holes": {"bar": "missed, with too few cases, an error in a change of 0.43 eV, against a bar of 0.35 and 0.73 for predicting no change, and an error in a value of 0.58 eV, against a bar of 0.17", "least_change_taken_as_resolved": "0.75 eV"}}, "failed": {"barrier for electrons": "an error in a change of 0.83 eV, against a bar of 0.13 and 0.27 for predicting no change"}}, "warnings": "An alloy is one small ordered cell, the interfaces are undoped, and the atoms don't vibrate. Whether a layer could be grown, or would relax its strain, separate or take another structure, is untested. Each bulk layer keeps a centre of inversion, so a ferroelectric is calculated unpolarised. The superlattice's free planes can polarise. In five junctions with a titanate, barring their moves in the plane changed the r²SCAN line-up by up to 0.05 eV. Relaxed in the DFT code's r²SCAN, eleven alloys' lattice constants lay from 0.1% below to 0.8% above the interpolated ones, so an alloy's strains can be out by that much. Two B cations in equal amounts are in rock-salt order, whose gap may be far from a random alloy's. The layers share an AO plane at one interface and a BO₂ plane at the other, and the barriers are the mean of the two. Those planes leave no charge even where the cations' valences differ, so any electron gas is left out.", "definitions": "The barrier for electrons is the second layer's conduction edge less the first's, and that for holes is the first's valence edge less the second's. Of the four methods, the last is the result, and the only one that the check against measurements speaks of. The substrate only sets the lattice in the plane. Strain is positive under tension, against a lattice that in an alloy is interpolated linearly between calculated ones.", "barriers_from_the_first_layer_into_the_second_eV": {"r²SCAN": {"electrons": 0.848, "holes": -0.078}, "HSE06": {"electrons": 0.874, "holes": -0.072}, "dielectric-dependent hybrid": {"electrons": 0.974, "holes": 0.083}, "that hybrid with spin–orbit coupling": {"electrons": 0.793, "holes": 0.068}}, "calculated_alignment": "between straddling and staggered, as one barrier is under 0.1 eV", "layers": [{"material": "PbZrO₃", "is_an_ordered_model_of_an_alloy": false, "strains_along_the_cell_vectors_in_the_plane_percent": [0.0, 0.0], "principal_strains_in_the_plane_percent": [0.0, 0.0], "strain_along_the_growth_percent": -0.1, "mean_bonds_A": {"Zr–O": 2.107}, "mean_B_O_B_angles_degrees": {"in the plane": 157.4, "across the plane": 157.4}, "electronic_permittivity_r2scan": 5.93, "share_of_exact_exchange": 0.169, "orbitals_of_the_edges_r2scan": {"valence": {"O 2p": 0.764, "Pb 6s": 0.226, "Pb 6p": 0.005}, "conduction": {"O 2s": 0.13, "O 2p": 0.056, "Zr 4s": 0.01, "Zr 5s": 0.012, "Zr 4d": 0.181, "Pb 6p": 0.611}}, "gap_eV": {"r²SCAN": 3.12, "HSE06": 3.706, "dielectric-dependent hybrid": 3.826, "that hybrid with spin–orbit coupling": 3.495}, "structure_before_relaxing_A": {"symbols": ["O", "O", "O", "O", "O", "O", "O", "O", "O", "O", "O", "O", "Zr", "Zr", "Zr", "Zr", "Pb", "Pb", "Pb", "Pb"], "cell": [[5.846, 0.0, 0.0], [0.0, 5.846, 0.0], [0.0, 0.0, 8.267]], "positions": [[1.31535, 1.60765, -0.206687], [4.23835, 1.31535, 0.206687], [1.60765, 4.53065, -0.206687], [4.53065, 4.23835, 0.206687], [0.292283, 0.0, 2.06675], [2.630717, 2.923, 2.06675], [1.31535, 1.60765, 4.340187], [4.23835, 1.31535, 3.926813], [1.60765, 4.53065, 4.340187], [4.53065, 4.23835, 3.926813], [-0.292283, 0.0, 6.20025], [3.215283, 2.923, 6.20025], [0.0, 0.0, 0.0], [2.923, 2.923, 0.0], [0.0, 0.0, 4.1335], [2.923, 2.923, 4.1335], [2.923, 0.0, 2.06675], [0.0, 2.923, 2.06675], [2.923, 0.0, 6.20025], [0.0, 2.923, 6.20025]]}, "structure_after_relaxing_A": {"symbols": ["O", "O", "O", "O", "O", "O", "O", "O", "O", "O", "O", "O", "Zr", "Zr", "Zr", "Zr", "Pb", "Pb", "Pb", "Pb"], "cell": [[5.846, 0.0, 0.0], [0.0, 5.846, 0.0], [0.0, 0.0, 8.258414]], "positions": [[1.268742, 1.652184, 7.945999], [4.191742, 1.270816, 0.312415], [1.654258, 4.575184, 7.945999], [4.577258, 4.193816, 0.312415], [0.409885, 0.046191, 2.064603], [2.513115, 2.969191, 2.064603], [1.268742, 1.652184, 4.441622], [4.191742, 1.270816, 3.816792], [1.654258, 4.575184, 4.441622], [4.577258, 4.193816, 3.816792], [5.436115, -0.046191, 6.19381], [3.332885, 2.876809, 6.19381], [0.0, -0.0, 0.0], [2.923, 2.923, 0.0], [0.0, -0.0, 4.129207], [2.923, 2.923, 4.129207], [2.966443, -0.073087, 2.064603], [-0.043443, 2.849913, 2.064603], [2.879557, 0.073087, 6.19381], [0.043443, 2.996087, 6.19381]]}}, {"material": "Sr₀.₅Pb₀.₅HfO₃", "is_an_ordered_model_of_an_alloy": true, "strains_along_the_cell_vectors_in_the_plane_percent": [0.85, 0.85], "principal_strains_in_the_plane_percent": [0.85, 0.85], "strain_along_the_growth_percent": -0.69, "mean_bonds_A": {"Hf–O": 2.091}, "mean_B_O_B_angles_degrees": {"in the plane": 160.0, "across the plane": 157.1}, "electronic_permittivity_r2scan": 4.85, "share_of_exact_exchange": 0.206, "orbitals_of_the_edges_r2scan": {"valence": {"O 2p": 0.775, "Pb 6s": 0.215}, "conduction": {"O 2s": 0.109, "O 2p": 0.117, "Hf 5s": 0.006, "Hf 6s": 0.013, "Hf 5d": 0.092, "Sr 5s": 0.092, "Pb 6p": 0.566}}, "gap_eV": {"r²SCAN": 3.89, "HSE06": 4.508, "dielectric-dependent hybrid": 4.882, "that hybrid with spin–orbit coupling": 4.355}, "structure_before_relaxing_A": {"symbols": ["O", "O", "O", "O", "O", "O", "O", "O", "O", "O", "O", "O", "Hf", "Hf", "Hf", "Hf", "Sr", "Pb", "Sr", "Pb"], "cell": [[5.846, 0.0, 0.0], [0.0, 5.846, 0.0], [0.0, 0.0, 8.156702]], "positions": [[1.31535, 1.60765, -0.203922], [4.23835, 1.31535, 0.203922], [1.60765, 4.53065, -0.203922], [4.53065, 4.23835, 0.203922], [0.292293, 0.0, 2.039176], [2.630707, 2.923, 2.039176], [1.31535, 1.60765, 4.282274], [4.23835, 1.31535, 3.874429], [1.60765, 4.53065, 4.282274], [4.53065, 4.23835, 3.874429], [-0.292293, 0.0, 6.117527], [3.215293, 2.923, 6.117527], [0.0, 0.0, 0.0], [2.923, 2.923, 0.0], [0.0, 0.0, 4.078351], [2.923, 2.923, 4.078351], [2.923, 0.0, 2.039176], [0.0, 2.923, 2.039176], [2.923, 0.0, 6.117527], [0.0, 2.923, 6.117527]]}, "structure_after_relaxing_A": {"symbols": ["O", "O", "O", "O", "O", "O", "O", "O", "O", "O", "O", "O", "Hf", "Hf", "Hf", "Hf", "Sr", "Pb", "Sr", "Pb"], "cell": [[5.846, 0.0, 0.0], [0.0, 5.846, 0.0], [0.0, 0.0, 8.141325]], "positions": [[1.347295, 1.577026, 7.808412], [4.227895, 1.306669, 0.28496], [1.618105, 4.539331, 7.856365], [4.498705, 4.268974, 0.332913], [0.418065, 0.049993, 2.035331], [2.524075, 2.974963, 2.035331], [1.347295, 1.577026, 4.403576], [4.227895, 1.306669, 3.785702], [1.618105, 4.539331, 4.355623], [4.498705, 4.268974, 3.737749], [5.427935, -0.049993, 6.105994], [3.321925, 2.871037, 6.105994], [0.0, 0.0, 0.0], [2.923, 2.923, 0.0], [0.0, 0.0, 4.070663], [2.923, 2.923, 4.070663], [2.946723, -0.114283, 2.035331], [-0.083996, 2.867411, 2.035331], [2.899277, 0.114283, 6.105994], [0.083996, 2.978589, 6.105994]]}}], "superlattice": {"thicknesses_A": {"PbZrO₃": 22.7, "Sr₀.₅Pb₀.₅HfO₃": 26.5}, "atoms_held": [1, 3, 6, 8, 11, 14, 17, 20, 23, 26, 29, 31, 34, 36, 39, 42, 45, 48, 51, 53, 56, 59, 63, 66, 70, 73, 76, 79, 82, 85, 89, 92, 95, 98, 102, 105, 108, 111, 115, 118], "structure_before_relaxing_A": {"symbols": ["O", "O", "O", "O", "O", "O", "O", "O", "O", "O", "O", "O", "O", "O", "O", "O", "O", "O", "O", "O", "O", "O", "O", "O", "O", "O", "O", "O", "O", "O", "O", "O", "O", "Zr", "Zr", "Zr", "Zr", "Zr", "Zr", "Zr", "Zr", "Zr", "Zr", "Zr", "Pb", "Pb", "Pb", "Pb", "Pb", "Pb", "Pb", "Pb", "Pb", "Pb", "Pb", "O", "O", "O", "O", "O", "O", "O", "O", "O", "O", "O", "O", "O", "O", "O", "O", "O", "O", "O", "O", "O", "O", "O", "O", "O", "O", "O", "O", "O", "O", "O", "O", "O", "O", "O", "O", "O", "O", "O", "Hf", "Hf", "Hf", "Hf", "Hf", "Hf", "Hf", "Hf", "Hf", "Hf", "Hf", "Hf", "Hf", "Sr", "Sr", "Sr", "Pb", "Pb", "Pb", "Sr", "Sr", "Sr", "Sr", "Pb", "Pb", "Pb"], "cell": [[5.846, 0.0, 0.0], [0.0, 5.846, 0.0], [0.0, 0.0, 49.169945]], "positions": [[1.268742, 1.652184, 48.85753], [1.268742, 1.652184, 7.945999], [1.268742, 1.652184, 16.204413], [4.191742, 1.270816, 8.570829], [4.191742, 1.270816, 16.829243], [1.654258, 4.575184, 48.85753], [1.654258, 4.575184, 7.945999], [1.654258, 4.575184, 16.204413], [4.577258, 4.193816, 8.570829], [4.577258, 4.193816, 16.829243], [0.409885, 0.046191, 2.064603], [0.409885, 0.046191, 10.323017], [0.409885, 0.046191, 18.581431], [2.513115, 2.969191, 2.064603], [2.513115, 2.969191, 10.323017], [2.513115, 2.969191, 18.581431], [1.268742, 1.652184, 4.441622], [1.268742, 1.652184, 12.700036], [1.268742, 1.652184, 20.95845], [4.191742, 1.270816, 3.816792], [4.191742, 1.270816, 12.075206], [4.191742, 1.270816, 20.33362], [1.654258, 4.575184, 4.441622], [1.654258, 4.575184, 12.700036], [1.654258, 4.575184, 20.95845], [4.577258, 4.193816, 3.816792], [4.577258, 4.193816, 12.075206], [4.577258, 4.193816, 20.33362], [5.436115, 5.799809, 6.19381], [5.436115, 5.799809, 14.452224], [3.332885, 2.876809, 6.19381], [3.332885, 2.876809, 14.452224], [3.332885, 2.876809, 22.710638], [-0.0, -0.0, 0.0], [-0.0, -0.0, 8.258414], [-0.0, -0.0, 16.516828], [2.923, 2.923, 8.258414], [2.923, 2.923, 16.516828], [-0.0, -0.0, 4.129207], [-0.0, -0.0, 12.387621], [-0.0, -0.0, 20.646035], [2.923, 2.923, 4.129207], [2.923, 2.923, 12.387621], [2.923, 2.923, 20.646035], [2.966443, 5.772913, 2.064603], [2.966443, 5.772913, 10.323017], [2.966443, 5.772913, 18.581431], [5.802557, 2.849913, 2.064603], [5.802557, 2.849913, 10.323017], [5.802557, 2.849913, 18.581431], [2.879557, 0.073087, 6.19381], [2.879557, 0.073087, 14.452224], [0.043443, 2.996087, 6.19381], [0.043443, 2.996087, 14.452224], [0.043443, 2.996087, 22.710638], [1.347295, 1.577026, 24.413057], [1.347295, 1.577026, 32.554382], [1.347295, 1.577026, 40.695707], [4.227895, 1.306669, 25.03093], [4.227895, 1.306669, 33.172255], [4.227895, 1.306669, 41.31358], [4.227895, 1.306669, 0.28496], [1.618105, 4.539331, 24.46101], [1.618105, 4.539331, 32.602335], [1.618105, 4.539331, 40.74366], [4.498705, 4.268974, 25.078883], [4.498705, 4.268974, 33.220208], [4.498705, 4.268974, 41.361533], [4.498705, 4.268974, 0.332913], [0.418065, 0.049993, 26.781301], [0.418065, 0.049993, 34.922626], [0.418065, 0.049993, 43.063951], [2.524075, 2.974963, 26.781301], [2.524075, 2.974963, 34.922626], [2.524075, 2.974963, 43.063951], [1.347295, 1.577026, 29.149546], [1.347295, 1.577026, 37.290871], [1.347295, 1.577026, 45.432196], [4.227895, 1.306669, 28.531672], [4.227895, 1.306669, 36.672997], [4.227895, 1.306669, 44.814322], [1.618105, 4.539331, 29.101593], [1.618105, 4.539331, 37.242918], [1.618105, 4.539331, 45.384243], [4.498705, 4.268974, 28.483719], [4.498705, 4.268974, 36.625044], [4.498705, 4.268974, 44.766369], [5.427935, 5.796007, 22.710639], [5.427935, 5.796007, 30.851964], [5.427935, 5.796007, 38.993289], [5.427935, 5.796007, 47.134614], [3.321925, 2.871037, 30.851964], [3.321925, 2.871037, 38.993289], [3.321925, 2.871037, 47.134614], [-0.0, -0.0, 24.74597], [-0.0, -0.0, 32.887295], [-0.0, -0.0, 41.02862], [2.923, 2.923, 24.74597], [2.923, 2.923, 32.887295], [2.923, 2.923, 41.02862], [2.923, 2.923, -0.0], [-0.0, -0.0, 28.816633], [-0.0, -0.0, 36.957958], [-0.0, -0.0, 45.099283], [2.923, 2.923, 28.816633], [2.923, 2.923, 36.957958], [2.923, 2.923, 45.099283], [2.946723, 5.731717, 26.781301], [2.946723, 5.731717, 34.922626], [2.946723, 5.731717, 43.063951], [5.762004, 2.867411, 26.781301], [5.762004, 2.867411, 34.922626], [5.762004, 2.867411, 43.063951], [2.899277, 0.114283, 22.710639], [2.899277, 0.114283, 30.851964], [2.899277, 0.114283, 38.993289], [2.899277, 0.114283, 47.134614], [0.083996, 2.978589, 30.851964], [0.083996, 2.978589, 38.993289], [0.083996, 2.978589, 47.134614]]}, "structure_after_relaxing_A": {"symbols": ["O", "O", "O", "O", "O", "O", "O", "O", "O", "O", "O", "O", "O", "O", "O", "O", "O", "O", "O", "O", "O", "O", "O", "O", "O", "O", "O", "O", "O", "O", "O", "O", "O", "Zr", "Zr", "Zr", "Zr", "Zr", "Zr", "Zr", "Zr", "Zr", "Zr", "Zr", "Pb", "Pb", "Pb", "Pb", "Pb", "Pb", "Pb", "Pb", "Pb", "Pb", "Pb", "O", "O", "O", "O", "O", "O", "O", "O", "O", "O", "O", "O", "O", "O", "O", "O", "O", "O", "O", "O", "O", "O", "O", "O", "O", "O", "O", "O", "O", "O", "O", "O", "O", "O", "O", "O", "O", "O", "O", "Hf", "Hf", "Hf", "Hf", "Hf", "Hf", "Hf", "Hf", "Hf", "Hf", "Hf", "Hf", "Hf", "Sr", "Sr", "Sr", "Pb", "Pb", "Pb", "Sr", "Sr", "Sr", "Sr", "Pb", "Pb", "Pb"], "cell": [[5.846, 0.0, 0.0], [0.0, 5.846, 0.0], [0.0, 0.0, 49.169945]], "positions": [[1.313622, 1.612285, 48.868602], [1.268742, 1.652184, 7.945999], [1.267183, 1.651377, 16.198863], [4.191742, 1.270816, 8.570829], [4.199862, 1.274789, 16.808502], [1.645256, 4.554774, 48.883428], [1.654258, 4.575184, 7.945999], [1.645739, 4.565403, 16.220486], [4.577258, 4.193816, 8.570829], [4.584131, 4.188358, 16.807346], [0.351553, 0.185403, 2.065611], [0.409885, 0.046191, 10.323017], [0.367341, 0.166559, 18.587445], [2.513097, 2.786252, 2.05845], [2.513115, 2.969191, 10.323017], [2.51711, 2.781749, 18.579401], [1.245227, 1.665924, 4.418999], [1.268742, 1.652184, 12.700036], [1.29049, 1.636293, 20.964969], [4.189604, 1.275797, 3.821281], [4.191742, 1.270816, 12.075206], [4.184203, 1.260282, 20.375216], [1.63389, 4.563007, 4.414348], [1.654258, 4.575184, 12.700036], [1.682021, 4.601581, 20.941837], [4.558477, 4.206766, 3.864652], [4.577258, 4.193816, 12.075206], [4.580624, 4.197055, 20.394274], [5.431454, 5.930041, 6.194926], [5.436115, 5.799809, 14.452224], [3.297224, 2.780121, 6.186967], [3.332885, 2.876809, 14.452224], [3.286793, 2.801912, 22.697963], [0.013118, -0.073413, 0.000341], [0.0, 0.0, 8.258414], [-0.000966, -0.016357, 16.507688], [2.923, 2.923, 8.258414], [2.93601, 2.951806, 16.513018], [0.000116, -0.041082, 4.142129], [0.0, 0.0, 12.387621], [0.014962, -0.054775, 20.650841], [2.934452, 2.960309, 4.120574], [2.923, 2.923, 12.387621], [2.928539, 2.964694, 20.652828], [3.001237, 5.967725, 2.038184], [2.966443, 5.772913, 10.323017], [2.980069, 5.97696, 18.604375], [5.875237, 2.67688, 2.073997], [5.802557, 2.849913, 10.323017], [5.852911, 2.729914, 18.572039], [2.907427, 0.147699, 6.189618], [2.879557, 0.073087, 14.452224], [0.060425, 2.879268, 6.178176], [0.043443, 2.996087, 14.452224], [0.042109, 2.725239, 22.710887], [1.383584, 1.569358, 24.439365], [1.347295, 1.577026, 32.554382], [1.349346, 1.582913, 40.692859], [4.314341, 1.416694, 25.070262], [4.227895, 1.306669, 33.172255], [4.257323, 1.344554, 41.325661], [4.204527, 1.29758, 0.28204], [1.611596, 4.560644, 24.471713], [1.618105, 4.539331, 32.602335], [1.60808, 4.544059, 40.745077], [4.414255, 4.385836, 25.017918], [4.498705, 4.268974, 33.220208], [4.460861, 4.315985, 41.347399], [4.512777, 4.243041, 0.252233], [0.41521, 0.175349, 26.777968], [0.418065, 0.049993, 34.922626], [0.419101, 0.149018, 43.059561], [2.535446, 2.954054, 26.776146], [2.524075, 2.974963, 34.922626], [2.522612, 2.959565, 43.062008], [1.387951, 1.557059, 29.137677], [1.347295, 1.577026, 37.290871], [1.368441, 1.572297, 45.397794], [4.314429, 1.417849, 28.484803], [4.227895, 1.306669, 36.672997], [4.288347, 1.376186, 44.772962], [1.579711, 4.531245, 29.09043], [1.618105, 4.539331, 37.242918], [1.630402, 4.562143, 45.359385], [4.397965, 4.393949, 28.525252], [4.498705, 4.268974, 36.625044], [4.447469, 4.339843, 44.809834], [5.44836, 6.021596, 22.708397], [5.432688, 5.964328, 30.847165], [5.427935, 5.796007, 38.993289], [5.449657, 6.01412, 47.123833], [3.302771, 2.855022, 30.850068], [3.321925, 2.871037, 38.993289], [3.275262, 2.800878, 47.140832], [0.008999, -0.044511, 24.742925], [0.0, 0.0, 32.887295], [-0.003087, -0.020852, 41.017479], [2.918604, 2.957572, 24.74836], [2.923, 2.923, 32.887295], [2.925898, 2.935801, 41.03137], [2.92826, 2.952629, 0.002797], [-0.001812, -0.039547, 28.819405], [0.0, 0.0, 36.957958], [0.012421, -0.052593, 45.086093], [2.923429, 2.950381, 28.809392], [2.923, 2.923, 36.957958], [2.924858, 2.936211, 45.093413], [2.95257, 5.789902, 26.772465], [2.946723, 5.731717, 34.922626], [2.95444, 5.749373, 43.068041], [5.760739, 2.665072, 26.770469], [5.762004, 2.867411, 34.922626], [5.776303, 2.697444, 43.065348], [2.907046, 0.142932, 22.712712], [2.895749, 0.089237, 30.844465], [2.899277, 0.114283, 38.993289], [2.910243, 0.12094, 47.130522], [0.075641, 2.789313, 30.833691], [0.083996, 2.978589, 38.993289], [0.053023, 2.713607, 47.129413]]}}, "run_times": ["r²SCAN relaxation of a strained layer in the DFT code, 4 runs (20 atoms): 27 to 102 s each on 16 vCPUs (AMD EPYC, Intel Xeon).", "r²SCAN bands and permittivity of a strained layer in the DFT code, 2 runs (20 atoms): 106 to 269 s each on 16 vCPUs (Intel Xeon).", "r²SCAN, HSE06, dielectric-dependent hybrid and spin–orbit levels of a strained layer in the DFT code, 2 runs (20 atoms): 105 to 544 s each on 16 vCPUs (AMD EPYC, Intel Xeon).", "r²SCAN relaxation of the superlattice (120 atoms): 514 s on 16 vCPUs (Intel Xeon)."]}